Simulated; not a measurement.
{"formula": "SrCuScSe2S", "space_group": "Cmcm", "property": "point defect", "of": {"defect": "La on Sr's site"}, "method": {"name": "DD-RSH-CAM supercell at one k-point, with the atoms held where r²SCAN left them after a search in PBEsol, and corrected for its size", "program": "VASP 6.6.1, with our DFT code for the band gap and the permittivities, and pydefect 0.10.1 for the correction", "known_error": "Seventeen donors' levels were 0.19 eV from measured ones on average, but the six deeper than 0.1 eV were 0.4 off and the worst 1.7."}, "notes": ["Charges from +1 to −1 were calculated, in a supercell of 60 atoms whose images lie 9.9 Å apart. There, at one mean-value k-point, away from Γ, VASP relaxed ten defect structures with PBEsol, and then, with r²SCAN, the best at each charge that the defect held. A relaxation stops, often at its first step in the second functional, once it is predicted to gain under 4 meV more in the first or 8 meV in the second, and that gain is counted. One that runs out of steps may have up to 50 meV left. The size correction (after Kumagai and Oba) uses a static permittivity of 14 to 21 by axis.", "VASP then ran DD-RSH-CAM on two of the defect's structures and on the perfect cell, with the atoms held. Those are the states that were stable in r²SCAN or might become so, with any other spin that lay lowest in PBEsol but that neither of the two could hold, and the hybrid hasn't tested any other charge. The valence-band top is the perfect cell's highest level, moved by r²SCAN's step from its k-point to the true top, and the gap of 2.0 eV is DD-RSH-CAM's by our DFT code. DD-RSH-CAM's share of exact exchange falls from 100% at short range to 13% at long range, which is the inverse of the crystal's electronic permittivity, and is half way between at 0.4 Å. In our tests DD-RSH-CAM gives Cu₂O its measured gap, but makes those of CuCl, CuBr and CuI 0.5 to 0.8 eV too wide.", "Only the nearest neighbours are listed, so longer bonds may be left out.", "A shallow level's depth isn't the hybrid's own, since the model takes its mass and permittivity from the study in r²SCAN.", "The remaining notes are on the crystal's structure and ground state.", "r²SCAN puts Cu's and Ag's filled d levels too high, so such a compound's gap is typically 0.6 to 1.1 eV too narrow, and can close."], "caution": "Some of these results are doubtful; see the notes after them.", "structure": {"cell": {"a": 3.935, "b": 13.292, "c": 9.914}, "sites": [["Sr", "4c", 0, 0.2606, 0.25], ["Cu", "4c", 0, 0.5253, 0.25], ["Sc", "4a", 0, 0, 0], ["Se", "8f", 0, 0.3635, 0.5564], ["S", "4c", 0, 0.9319, 0.25]], "relaxed_in": "r²SCAN", "starting_structure": "a calculated one from the Open Quantum Materials Database"}, "values": {"host_band_gap_eV": 2.02, "stable_charges": [1, 0], "further_charges_may_be_stable": true, "transition_levels": [{"charges": "+1/0", "above_valence_band_eV": 1.99, "below_conduction_band_eV": 0.03, "kind": "shallow donor"}]}, "ground_state": {"method": "r²SCAN", "program": "our DFT code", "energy_above_hull_meV_per_atom": 0, "magnetic_order": "none"}, "notes_on_the_results": {"notes": ["As the Fermi level rises through the gap, the defect's charge goes from +1 to 0. (+1/0) is shallow: no deeper state of its electron was found, and a hydrogen-like model with a calculated band mass of 0.64 free-electron masses binds it by roughly 0.028 eV. No negative state was found to be stable in the gap.", "Counting from the valence-band top, the study from r²SCAN's energies, in HSE06's gap of 1.6 eV, has (+1/0) shallow, about 0.028 eV from the conduction-band bottom by a hydrogen-like model.", "At a charge of +1, it has 2 S at 2.96 Å, 6 Se at 3.16 to 3.32 Å and 1 Cu at 3.46 Å, where Sr had 2 S at 3.01 Å, 6 Se at 3.21 to 3.33 Å and 1 Cu at 3.52 Å.", "In DD-RSH-CAM some of the charge is in a band at a charge of 0, so that state is left out.", "Where La has a partly filled d or f shell, its levels are less sure, since its structures and spins come from semilocal functionals, and a hybrid too can misplace such a shell. At a charge of −1 the extra electrons spread widely from each of the search's usual starting structures that settled in PBEsol, whose conduction band lies too low. So four distorted starting structures were relaxed again at a k-point where that band lies 0.35 eV higher. None gave a settled structure with those electrons localised in the gap. A DX centre isn't ruled out.", "These further numbers aren't settled. A state at a charge of 0 isn't counted, since some of the charge is in a band. If it is counted, then by DD-RSH-CAM's own states, at +1 and 0, (+1/0) lies 0.02 eV below the conduction-band bottom. The energy of so spread an electron depends on the cell. At its one k-point, the perfect crystal's lowest empty level lies 0.41 eV above the conduction-band bottom, and the electron gains up to 0.22 eV by exchange with itself."]}, "run_times": {"this_property": ["Our DFT code, r²SCAN DFPT permittivity and Born charges with their ground state (12 atoms, 96 k-points, further k-points of its own for the field's response): 36 s on 16 vCPUs (AMD EPYC).", "Our DFT code, RPA@r²SCAN dielectric matrix at one q-point with its ground state (12 atoms, 3 k-points, 1,082 empty bands, 150 eV screening cutoff): 28 s on 16 vCPUs (Intel Xeon).", "Our DFT code, DD-RSH-CAM single point (12 atoms, 81 k-points): 5.1 min on 16 vCPUs (Intel Xeon).", "Our DFT code, DD-RSH-CAM's screened stand-in single point with band energies (12 atoms, 81 k-points, bands at 1 k-point): 2.9 min on 16 vCPUs (Intel Xeon).", "Our DFT code, r²SCAN single point (12 atoms, 48 k-points): 14 s on 4 vCPUs (Intel Xeon).", "Our DFT code, HSE06 single point with band energies (12 atoms, 81 k-points, bands at 1 k-point): 94 s on 16 vCPUs (AMD EPYC).", "Our DFT code, r²SCAN single point with band energies (12 atoms, 96 k-points, bands at 4 k-points): 33 s on 4 vCPUs (Intel Xeon).", "Our DFT code, r²SCAN DFPT Γ-point phonons, permittivity and Born charges with their ground state (12 atoms, 96 k-points, further k-points of its own for the field's response): 53 s on 16 vCPUs (AMD EPYC).", "pydefect, finite-size charge corrections, 10 runs: 2 to 3 s each on 4 vCPUs (AMD EPYC), summing to 22 s.", "Its runs, timed or not, include those on the perfect crystal, and the semilocal search for the defect's structures."]}}